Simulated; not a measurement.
{"formula": "Na3Cr2H9", "space_group": "P-3m1", "property": "relaxed structure and formation energy", "method": {"name": "r²SCAN", "program": "dft", "known_error": "On compounds other than oxides and halides in our tests, it missed measured formation enthalpies by 0.06 eV per atom and volumes by 1.6% on average. Its competing phases and elements may have used any of our builds. Put on one zero, their energies agreed within 0.13 meV per atom in nine of ten, but about one magnetic run in fifty ended in another state."}, "notes": ["A learned potential took the relaxation's first steps, and DFT finished it. No distortion of lower symmetry was looked for, except any that an order of spins or orbitals brings, so the crystal may be unstable against one.", "The hull is built from a list of measured and predicted phases of these elements, in the same method. Most of those were relaxed by a learned potential and then loosely by DFT, which in a few left the potential's cell as it was.", "In our tests the cohesive energies of 22 transition metals missed by 0.4 eV per atom on average, and a compound carries its elements' errors in proportion.", "The formation energy leaves out zero-point energy, which matters with so much hydrogen.", "A label such as Na1 counts that element's sites, in the structure's order.", "The formation energy is relative to bcc Na, antiferromagnetic bcc Cr and H₂ molecules.", "Our list of phases has no other structure of this formula, so none was compared.", "r²SCAN can choose the wrong magnetic order, or give one to a crystal that really has none."], "caution": "Some of these results are doubtful; see the notes after them.", "values": {"formation_energy_eV_per_atom": -0.186, "energy_above_hull_meV_per_atom": 3, "cohesive_energy_eV_per_atom": 2.42, "band_gap_eV": 3.36, "gap_is_direct": false, "least_direct_gap_eV": 3.37, "density_g_per_cm3": 2.06, "volume_Å3_per_atom": 10.46, "magnetic_order": "antiferromagnetic", "kind_of_order_is_decided_in_this_method": true, "net_moment_μB_per_formula_unit": 0.0, "dimensions_of_bonding": 3, "is_polar": false, "nearest_neighbours_Å": {"Cr–H": 1.66, "Na–H": 2.48}, "neighbours": {"Na1": "12 H (6 at 2.55 and 6 at 2.57 Å) [NaH₁₂ cuboctahedron]", "Na2": "12 H (3 at 2.48, 6 at 2.61 and 3 at 2.78 Å) [NaH₁₂ cuboctahedron]", "Cr": "6 H (3 at 1.66 and 3 at 1.76 Å) [CrH₆ octahedron, angles 87 to 94°]", "H1": "2 Cr at 1.76 Å (180° apart) and 4 Na (2 at 2.57 and 2 at 2.78 Å)", "H2": "1 Cr at 1.66 Å and 4 Na (1 at 2.48, 1 at 2.55 and 2 at 2.61 Å)"}, "shortest_distances_of_other_pairs_Å": {"Na–Cr": 3.1, "Na–Na": 3.41, "Cr–Cr": 3.52}, "lowest_mixture_of_other_formulas": [{"formula": "Na3CrH6", "space_group": "Pnma", "share_of_atoms": 0.714, "formation_energy_eV_per_atom": -0.263, "structure_is_by_analogy": true}, {"formula": "CrH2", "space_group": "I4/mmm", "share_of_atoms": 0.214, "formation_energy_eV_per_atom": -0.004, "structure_is_from": "the Materials Project"}, {"formula": "H2", "share_of_atoms": 0.071}], "energy_above_that_mixture_meV_per_atom": 3}, "structure": {"cell": {"a": 5.138, "c": 6.403}, "sites": [["Na", "1a", 0, 0, 0], ["Na", "2d", "1/3", "2/3", 0.3679], ["Cr", "2d", "1/3", "2/3", 0.8522], ["H", "3e", 0.5, 0, 0], ["H", "6i", 0.1843, 0.8157, 0.6952]], "relaxed_in": "r²SCAN", "before_relaxation": {"source": "a calculated one from the Alexandria database", "space_group": "P-3m1", "cell": {"a": 5.141, "c": 6.386}, "sites": [["Na", "1a", 0, 0, 0], ["Na", "2d", "1/3", "2/3", 0.3653], ["Cr", "2d", "1/3", "2/3", 0.8485], ["H", "3e", 0.5, 0, 0], ["H", "6i", 0.1829, 0.8171, 0.6916]]}}, "notes_on_the_results": {"notes": ["Through its 12 H, Na1 shares faces with 6 Na and 6 Cr, and corners with 12 Na. Through its 12 H, Na2 shares faces with 6 Na and 5 Cr, and corners with 12 Na. Through its 6 H, Cr shares faces with 8 Na, and corners with 3 Cr (Cr–H–Cr 180°).", "The band gap is indirect, from a point near k = (0.33, 0, 0.17) to H. The least direct gap lies at H. Here k is in the reciprocal axes of the conventional cell.", "Without a U, the gap in r²SCAN of a compound with moments on an open d shell can be several times too narrow."]}, "run_times": {"relaxation_and_ground_state": ["The learned potential PET-OMat, first guess at the structure, which DFT may not use (14 atoms): 11 s on 4 vCPUs (AMD EPYC).", "r²SCAN single point, 9 runs: from 3 s (14 atoms, 100 k-points, light settings) to 10 s (14 atoms, 288 k-points, spin-polarised) on 4 vCPUs (AMD EPYC), summing to 48 s.", "r²SCAN single point, 4 runs (28 atoms, 72 k-points, spin-polarised, light settings): 6 to 7 s each on 16 vCPUs, summing to 25 s.", "r²SCAN relaxation, 2 runs (14 atoms, 100 k-points, spin-polarised): 8 s (6 steps) and 8 s (5 steps) on 16 vCPUs (AMD EPYC).", "r²SCAN single point with band energies, 2 runs (14 atoms, 288 k-points, spin-polarised): 9 s (bands at 47 k-points) and 11 s (bands at 80 k-points) on 16 vCPUs (AMD EPYC).", "Together these used 20 vCPU-minutes."]}}